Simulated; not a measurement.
{"formula": "LaCrSi3", "space_group": "P6_3/mmc", "property": "magnetic ground state among collinear orders", "method": {"name": "r²SCAN", "program": "dft", "known_error": "On metals of V to Ni other than oxides and halides in our tests, it told rightly whether a magnet has a net moment or is an antiferromagnet in 82 of 96, made strong magnets' net moments 14% too large on average, and gave moments to 13 of 22 that have no magnetic order. Its competing phases and elements may have used any of our builds. Put on one zero, their energies agreed within 0.13 meV per atom in nine of ten, but about one magnetic run in fifty ended in another state."}, "notes": ["The moments are spins alone, and a site's is that within a sphere whose radius is about 0.4 of its atom's shortest bond.", "Moments that are too large can reverse the polarisation's sign, as they do in iron.", "r²SCAN puts the magnetic metals Cr, Fe and Co too low in energy beside many of their compounds, so one that has been made can seem unstable, most of all where that element is among its competing phases.", "In our tests r²SCAN made most magnetic metals' net moments too large, a few by over half. A weak moment can be several times too large, and even a large one may not be real."], "caution": "Some of these results are doubtful; see the notes after them.", "structure": {"cell": {"a": 5.999, "c": 5.74}, "sites": [["La", "2c", "1/3", "2/3", 0.25], ["Cr", "2a", 0, 0, 0], ["Si", "6h", 0.8025, 0.605, 0.25]], "relaxed_in": "r²SCAN", "starting_structure": "a guess, made by putting other elements into another crystal's structure, and relaxing or resizing it with learned potentials"}, "values": {"magnetic_order": "ferromagnetic", "kind_of_order_is_decided_in_this_method": false, "net_moment_μB_per_formula_unit": 1.81, "magnetisation_T": 0.24, "site_moments_μB": {"La": -0.07, "Cr": 2.06, "Si": -0.06}, "spin_polarisation_at_fermi_level_percent": -8, "list_of_orders": [{"order": "parallel spins", "energy_meV_per_magnetic_atom": 0}, {"order": "spins opposed in half of the Cr–Cr pairs at 2.87 Å and none at 6.00 Å", "energy_meV_per_magnetic_atom": 14.9}, {"order": "spins opposed in none of the Cr–Cr pairs at 2.87 Å and 2/3 at 6.00 Å", "energy_meV_per_magnetic_atom": 44}, {"order": "spins opposed in half of the Cr–Cr pairs at 2.87 Å and 2/3 at 6.00 Å", "energy_meV_per_magnetic_atom": 66}, {"order": "spins opposed in all of the Cr–Cr pairs at 2.87 Å and none at 6.00 Å", "energy_meV_per_magnetic_atom": 137}]}, "ground_state": {"method": "r²SCAN", "program": "dft", "energy_above_hull_meV_per_atom": 53}, "notes_on_the_results": {"notes": ["By their coarse meshes of k-points, the list's energies can be several meV off.", "The polarisation is averaged over about 0.1 eV, and is negative since it favours the minority spin.", "The magnetic order is undecided, since the lowest states are too close to rank with confidence. One of them has opposed spins and no net moment, and the values are for another.", "This is the lowest state found from 12 collinear starts. The list's distances and energies, per Cr, are from rougher runs with fewer k-points, on the structure relaxed from parallel spins. With the two compared states relaxed and with the full k-points, the best other state lies 3.5 meV per Cr higher. The best other state turns over less often than the simplest orders do, as with two layers up and two down, or unevenly, as with one spin in four. Against parallel spins, the lowest of the simplest lies at +35 meV per Cr with the full k-points. The list leaves out further states, from +170 up."]}}